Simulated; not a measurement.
{"formula": "C18H17N3O", "space_group": "P2_1/m", "property": "orbital make-up of the electronic states", "method": {"name": "r²SCAN+rVV10, with Löwdin's projections of the states", "program": "our DFT code", "known_error": "In our tests on 61 crystals, our DFT code and VASP agreed within 0.05 eV on a centre and 1 point on a share nine times in ten, but another choice of orbitals often changes a share by 10 to 60% of itself, and typically moves a centre by 0.1 eV, or by 0.3 for an early metal's d and 0.7 for a metal's p."}, "notes": ["Our DFT code projects the states on free atoms' orbitals, made orthogonal by Löwdin's method, and our own script averages over energy, so counts and shares are approximate.", "A shell's centre is the mean energy of the middle 80% of its filled states, over all its element's atoms, and its marks are the means around their 10% and 90% points. Its count includes its share of the bonds, so a formally empty shell has one too.", "Energies are from the valence-band top, and states are counted down to −12 eV. A shell may have gaps between its marks, so its centre is a mean and needn't be a level. Weight in a distant band can pull a mark far out, and the centre too.", "The shares of the highest filled and the lowest empty state are means over any states that are degenerate with them. Those within 0.3 eV can differ, since a flatter band nearby can outweigh that state.", "The rest of the states lies in shells that aren't named, such as most elements' outer s, or in no orbital, as between the atoms.", "The remaining notes are on the crystal's structure and ground state.", "In a crystal of molecules, the gap in r²SCAN+rVV10 was typically 35 to 45% narrower than by G₀W₀ in our tests."], "caution": "Some of these results are doubtful; see the notes after them.", "structure": {"cell": {"a": 7.257, "b": 13.229, "c": 7.834, "beta": 103.89}, "sites": [["C", "2e", 0.0971, 0.25, 0.0206], ["C", "2e", 0.2063, 0.25, 0.1986], ["C", "2e", 0.8034, 0.25, 0.1162], ["C", "2e", 0.8149, 0.25, 0.4396], ["C", "2e", 0.9026, 0.25, 0.9824], ["C", "2e", 0.9069, 0.25, 0.2879], ["C", "4f", 0.0481, 0.0055, 0.2278], ["C", "4f", 0.0904, 0.0578, 0.7337], ["C", "4f", 0.1376, 0.6557, 0.447], ["C", "4f", 0.2375, 0.5131, 0.3056], ["C", "4f", 0.2844, 0.5956, 0.4174], ["C", "4f", 0.2962, 0.0422, 0.8186], ["H", "2e", 0.1687, 0.25, 0.4527], ["H", "2e", 0.1729, 0.25, 0.9173], ["H", "2e", 0.6499, 0.25, 0.0891], ["H", "2e", 0.6624, 0.25, 0.3839], ["H", "2e", 0.8232, 0.25, 0.8462], ["H", "4f", 0.0061, 0.0679, 0.1376], ["H", "4f", 0.3306, 0.5379, 0.8385], ["H", "4f", 0.3467, 0.0362, 0.279], ["H", "4f", 0.3321, 0.0788, 0.948], ["H", "4f", 0.3839, 0.0765, 0.7393], ["H", "4f", 0.4304, 0.6144, 0.4805], ["O", "2e", 0.3827, 0.25, 0.2475], ["N", "2e", 0.0988, 0.25, 0.3233], ["N", "4f", 0.0451, 0.1366, 0.6246]], "relaxed_in": "r²SCAN+rVV10", "starting_structure": "a measured one from the Crystallography Open Database"}, "values": {"filled_shells": {"C 2p": {"electrons_per_atom": 2.8, "centre_eV": -5.0, "lower_mark_eV": -9.3, "upper_mark_eV": -1.4}, "H 1s": {"electrons_per_atom": 0.7, "centre_eV": -5.64, "lower_mark_eV": -9.7, "upper_mark_eV": -3.5}, "O 2p": {"electrons_per_atom": 4.7, "centre_eV": -2.79, "lower_mark_eV": -6.3, "upper_mark_eV": -0.4}, "N 2p": {"electrons_per_atom": 3.7, "centre_eV": -4.62, "lower_mark_eV": -10.5, "upper_mark_eV": -0.9}}, "shares_within_0.3_eV_of_the_valence_band_top_percent": {"C 2p": 57, "O 2p": 25, "N 2p": 14, "H 1s": 1, "the rest": 3}, "shares_within_0.3_eV_of_the_conduction_band_bottom_percent": {"C 2p": 71, "N 2p": 20, "O 2p": 1, "H 1s": 1, "the rest": 7}, "shares_of_the_highest_filled_state_percent": {"C 2p": 55, "O 2p": 24, "N 2p": 16, "H 1s": 1, "the rest": 4}, "shares_of_the_lowest_empty_state_percent": {"C 2p": 72, "N 2p": 19, "O 2p": 1, "H 1s": 1, "the rest": 7}}, "ground_state": {"method": "r²SCAN+rVV10", "program": "our DFT code", "energy_above_hull_meV_per_atom": 167, "magnetic_order": "none"}, "notes_on_the_results": {"notes": ["What a shell has below the lowest energy that is counted, as in the 2s bands of N, O and F, is left out, so its count can be short. That limit may run through a band here, so the marks and centres of N 2p may depend on it.", "The remaining notes are on the crystal's structure and ground state.", "Its volume ends 6% smaller than in the measured structure from which it began. The calculation leaves out thermal and zero-point expansion."]}, "run_times": {"this_property": ["Our DFT code, r²SCAN+rVV10 single point with density of states (78 atoms, 48 k-points, 320-point k-mesh for the density of states): 3.5 min on 16 vCPUs (Intel Xeon)."]}}